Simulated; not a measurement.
{"step": "CH3CH2CH* → CH3CH2C* + H*", "face": "ε-TaN(10-11)", "about": "Part of a network of reactions for the thermal atomic layer deposition of TaN on itself. The slab was cut from the crystal at rev-vdW-DF2's lattice (a = 5.210, c = 2.913 Å), and is 9.2 Å thick, with its lowest 58% of atoms held and N outermost. In rev-vdW-DF2 it had the lowest surface energy of 12 endings with the film's own formula, of 4 low-index faces that aren't polar, each in its smallest cell. In rev-vdW-DF2's tests of this slab with Cl, CO and an adatom, a finer k-mesh than the energies' moved an energy of adsorption by up to 0.02 eV (0.7%), a wider cell (where the site was the same) by 0.006 eV (0.3%), and more held layers by 0.03 eV (1.1%), where the percentages are of those energies' mean size. Vibrations are taken on a rigid slab, so by the reduced mass the stretch of a bond to one of its N, other than H's, can be a quarter or more too low. The film is taken to be this form of the crystal, though it may grow in another, or be amorphous.", "method": "Plane-wave PAW DFT in our DFT code. rev-vdW-DF2 made the structures and vibrations, from starts that learned potentials proposed, and r²SCAN+rVV10, optB88-vdW and RPBE are single points on those structures. optB88-vdW is close kin to rev-vdW-DF2, so their agreement shows little, and RPBE has no dispersion, so it binds large fragments too weakly. A star marks what is adsorbed. Each fragment is alone in its cell on a clean face, where a film that grows is crowded and rough. Energies are electronic, with no zero-point energy unless they say so. The slab is Ta48N48, with its lowest 56 atoms held, in a cell of 1.12 nm² by 27.5 Å, with a dipole correction. Its k-mesh is 2×2 shifted for structures and 3×3 shifted for energies, which are extrapolated from a Gaussian smearing of 0.2 eV. Each energy had a search for lower electronic states. rev-vdW-DF2's also tested for a magnet, and the other methods have spin only where it found one. Wavenumbers are with the slab held still, so by the reduced mass the stretch of a bond to one of its atoms is too low, by up to about half where that atom is much the lighter. Reactants and products are each at their lowest found, and apart, from runs that aren't among those timed here. Atoms count as bonded within 1.22 times the sum of their covalent radii plus 0.1 Å, and hollows of different stacking aren't told apart.", "search": "The learned potential PET-MAD began 18 scans and 40 guesses with the bonds half made, and refined the lowest, which it also tried at 24 other places. Another learned potential climbed from 32 copies of the lowest tops. DFT tried 3 of the lowest paths, and a lower one may exist. Moves between sites and conformers are taken to be faster than the step. One calculator jumped between all these structures, which is the likely cause of any warning on its trajectory's energy.", "known_errors": ["Against 15 barriers of small molecules on Ru, Rh, Ir and NiAl, derived from measurements (three are those of functionals that match molecular beams, one of them RPBE), the mean absolute error was 0.41 eV (46% of the mean size) in rev-vdW-DF2, 0.50 (55%) in r²SCAN+rVV10, 0.35 (39%) in optB88-vdW and 0.16 (18%) in RPBE. On average rev-vdW-DF2 put the 7 from the gas 0.56 eV (77%) too low, the 5 splittings on the surface 0.29 eV (31%) too low and the 3 recombinations 0.28 eV (22%) too high. In rev-vdW-DF2, 29 differences between them of over 0.2 eV (0.87 on average) were 58% off, and 86% had the right sign. So rev-vdW-DF2 missed our pass mark (0.2 eV and 25%, with differences under 50% off and 85% right in sign). RPBE met it. Trends between faces are barely tested. No measured case had a halogen, a precursor or a large ligand, or was on Mo or a silicide.", "A random 162 steps were searched again on PET-MAD alone, about three times as hard and from another seed. In rev-vdW-DF2 its top was over 0.1 eV lower (about 14% of a typical barrier) in 24, and that much higher in 11. Only 10 of the lower ones were converged saddles that lead to the products, and those were at most 0.5 eV lower.", "As a test of the program alone, VASP made r²SCAN+rVV10 single points on the same structures for 1099 steps of smaller fragments without spin. Its barriers differed from our DFT code's by a mean 0.004 eV (0.6% of their mean size), and by at most 0.03."], "outcome": "The top is a saddle that was converged on DFT's forces, with a negative curvature along its mode. DFT relaxations from its two sides gave the structures before and after it. Those could stop at 0.05 eV/Å, so either may be a shelf and no true minimum.", "top_above_the_reactants_eV": {"rev-vdW-DF2": 0.36, "r²SCAN+rVV10": 0.37, "optB88-vdW": 0.36, "RPBE": 0.51, "range": "0.15 eV, 38% of their mean size (0.01 eV without RPBE)"}, "reaction_energy_eV": {"rev-vdW-DF2": -0.72, "r²SCAN+rVV10": -0.78, "optB88-vdW": -0.75, "RPBE": -0.61, "range": "0.17 eV, 24% of their mean size (0.06 eV without RPBE)", "signs": "agree"}, "rates": {"about": "By transition-state theory, at kT/h over the highest in free energy of the top and the two sides, with no tunnelling, diffusion or count of equivalent paths. Where two fragments meet, a constant is per site, and is to be multiplied by both coverages. The adsorbate's atoms vibrate harmonically on a rigid slab, with imaginary modes and those under 50 cm⁻¹ raised to that, which understates the entropy of what is loosely bound.", "°C": [200, 300, 400], "forward": {"rev-vdW-DF2_zero_point_change_to_the_top_eV": -0.11, "rev-vdW-DF2_prefactor_over_the_top_at_300_°C_per_s": "2.6e+12", "log10_rate_constant_per_s": {"rev-vdW-DF2": [9.7, 10.2, 10.5], "r²SCAN+rVV10": [9.6, 10.1, 10.5], "optB88-vdW": [9.7, 10.2, 10.6], "RPBE": [8.1, 8.9, 9.4], "range": [1.6, 1.3, 1.2], "range_without_RPBE": [0.1, 0.1, 0.1]}}, "backward": {"rev-vdW-DF2_zero_point_change_to_the_top_eV": -0.03, "rev-vdW-DF2_prefactor_over_the_top_at_300_°C_per_s": "5.3e+12", "log10_rate_constant_per_s": {"rev-vdW-DF2": [1.5, 3.5, 4.9], "r²SCAN+rVV10": [0.8, 2.9, 4.4], "optB88-vdW": [1.2, 3.2, 4.7], "RPBE": [1.0, 3.1, 4.6], "range": [0.7, 0.6, 0.5], "range_without_RPBE": [0.7, 0.6, 0.5]}}}, "in_rev-vdW-DF2": {"apart": {"CH3CH2CH*": "C to 3 Ta; C to 1 Ta; H to 1 Ta", "CH3CH2C*": "C to 3 Ta", "H*": "H to 2 Ta"}, "along_the_path": {"before": {"eV_against_the_top_on_the_structures_mesh": -0.22, "parting_C1–H2_Å": 1.19, "bonded": "C to 3 Ta; H to 1 Ta (×2)"}, "top": {"eV_against_the_top_on_the_structures_mesh": 0.0, "parting_C1–H2_Å": 1.6, "bonded": "C to 3 Ta; H to 1 Ta (×2)"}, "after": {"eV_against_the_top_on_the_structures_mesh": -0.37, "parting_C1–H2_Å": 2.53, "bonded": "C to 3 Ta; H to 1 Ta (×2)"}}, "at_the_top": {"bonds_to_the_slab_Å": {"C1–Ta(s)": [2.21, 2.29, 2.46], "H2–Ta(s)": [1.81], "H7–Ta(s)": [2.21]}, "own_bonds_Å": {"C1–C3": 1.53, "C3–H4": 1.1, "C3–H5": 1.1, "C3–C6": 1.53, "C6–H7": 1.12, "C6–H8": 1.1, "C6–H9": 1.1}, "bader_charge_e": -1.13, "bader_charges_e": {"C1": -0.92, "H2": -0.25, "C3": 0.07, "H4": 0.01, "H5": 0.01, "C6": -0.01, "H7": -0.09, "H8": 0.03, "H9": 0.02}, "work_function_eV": {"clean": 4.28, "with_it": 4.05}, "d_band_centre_of_the_bonded_atoms_when_clean_eV": 0.9, "largest_move_of_a_slab_atom_Å": 0.2, "wavenumbers_cm-1": "777i 113 123 151 258 352 399 444 538 631 719 893 975 1032 1073 1236 1284 1313 1401 1406 1488 1803 2713 2904 2934 2964 3011", "structure_Å": "C1 0.00 0.00 0.58; H2 -0.05 1.45 1.26; C3 0.12 -0.65 1.97; H4 -0.46 -0.05 2.69; H5 1.17 -0.60 2.32; C6 -0.36 -2.10 2.10; H7 0.36 -2.83 1.65; H8 -0.36 -2.42 3.16; H9 -1.38 -2.26 1.72; Ta(s) 1.59 -0.60 -1.19; Ta(s) -1.74 -0.56 -0.79; Ta(s) 0.28 1.92 -0.46; Ta(s) 0.35 -3.17 -0.53"}}, "run_times": ["a search for a fragment's poses with the learned potential PET-MAD (105 atoms): 582 s on 16 vCPUs (AMD EPYC).", "a search for a step's saddles with the learned potential PET-MAD (105 atoms): 805 s on 16 vCPUs (AMD EPYC).", "rev-vdW-DF2 search for a saddle and its ends in our DFT code, with the learned potential PET-MAD choosing the steps (105 atoms): 1,353 s on 16 vCPUs (AMD EPYC).", "rev-vdW-DF2 relaxation of a slab in our DFT code (96 atoms): 72 s on 16 vCPUs (AMD EPYC).", "rev-vdW-DF2 single point on a slab in our DFT code, with a search for lower electronic states, 3 runs (96 to 105 atoms): 88 to 674 s each on 16 vCPUs (AMD EPYC, Intel Xeon).", "r²SCAN+rVV10 single point on a slab in our DFT code, with a search for lower electronic states, 2 runs (96 to 105 atoms): 280 to 773 s each on 16 vCPUs (AMD EPYC, Intel Xeon).", "optB88-vdW single point on a slab in our DFT code, with a search for lower electronic states, 2 runs (96 to 105 atoms): 127 to 276 s each on 16 vCPUs (Intel Xeon).", "RPBE single point on a slab in our DFT code, with a search for lower electronic states, 2 runs (96 to 105 atoms): 103 to 178 s each on 16 vCPUs (Intel Xeon).", "searches for saddles and their ends with a learned potential, and not DFT (105 atoms): 16 s on one shared H100.", "rev-vdW-DF2 force constants of an adsorbate by finite differences in our DFT code, 2 runs (105 atoms): 686 to 758 s each on 16 vCPUs (AMD EPYC)."]}